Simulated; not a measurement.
{"formula": "TiVF6", "space_group": "Fm-3m", "property": "magnetic ground state among collinear orders", "method": {"name": "r²SCAN+U (U = 1.4 eV on Ti and 1 eV on V)", "program": "dft", "known_error": "On oxides and halides with a U in our tests, it told rightly whether a magnet has a net moment or is an antiferromagnet in 158 of 184, missed measured ordered moments by 0.3 μB on average, and gave an order to 10 of 11 that really have none. Its competing phases and elements may have used one too. Put on one zero, their energies agreed within 0.13 meV per atom in nine of ten, but about one magnetic run in fifty ended in another state."}, "notes": ["The moments are spins alone, and a site's is that within a sphere whose radius is about 0.4 of its atom's shortest bond.", "In our tests on five chlorides and bromides, the gap in r²SCAN with a U was up to 1.5 eV too narrow. We have tested no fluoride, whose gap may be several eV too narrow."], "caution": "Some of these results are doubtful; see the notes after them.", "structure": {"cell": {"a": 7.827}, "sites": [["Ti", "4a", 0, 0, 0], ["V", "4b", 0.5, 0.5, 0.5], ["F", "24e", 0.2411, 0, 0]], "relaxed_in": "r²SCAN+U (U = 1.4 eV on Ti and 1 eV on V)", "starting_structure": "a guess, made by putting other elements into another crystal's structure, and relaxing or resizing it with learned potentials"}, "values": {"magnetic_order": "ferromagnetic", "kind_of_order_is_decided_in_this_method": false, "net_moment_μB_per_formula_unit": 3.0, "magnetisation_T": 0.29, "site_moments_μB": {"Ti": 0.21, "V": 2.09}, "list_of_orders": [{"order": "parallel spins", "energy_meV_per_magnetic_atom": 0}, {"order": "spins opposed in 2/3 of the V–V pairs at 5.53 Å", "energy_meV_per_magnetic_atom": 0.8}, {"order": "spins opposed in 1/4 of the V–V pairs at 5.53 Å", "energy_meV_per_magnetic_atom": 5.5}, {"order": "spins opposed in half of the V–V pairs at 5.53 Å", "energy_meV_per_magnetic_atom": 10.8}]}, "ground_state": {"method": "r²SCAN+U", "program": "dft", "energy_above_hull_meV_per_atom": 0}, "notes_on_the_results": {"notes": ["By their coarse meshes of k-points, the list's energies can be several meV off.", "The magnetic order is undecided, since the lowest states are too close to rank with confidence. One of them has opposed spins and no net moment, and the values are for another. The pairs that F bridges at over 140° are Ti–F–V at 3.91 Å (180°).", "This is the lowest state found from five collinear starts. The list's distances and energies, per V, are from rougher runs with fewer k-points, on the structure relaxed from parallel spins. With the two compared states relaxed and with the full k-points, the best other state lies 0.5 meV per V higher. The list leaves out the state without moments, which lies at +2766."]}}